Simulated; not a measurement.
{"formula": "BaLuCuFeO5", "space_group": "P4mm", "property": "magnetic ordering temperature, exchange couplings and magnons", "method": {"name": "r²SCAN linear response, with a classical Monte Carlo", "program": "The DFT code and UppASD 6.0.2"}, "notes": ["The spins are turned slightly, with all the electrons free to relax, and the energy is mapped on E = −Σ J e·e over pairs of unit vectors, so a positive J favours parallel spins.", "The magnons are from linear spin-wave theory without anisotropy.", "The response leaves out the U with which the crystal was relaxed.", "The Curie–Weiss temperature is much rougher than an ordering temperature, and can have the wrong sign where couplings compete.", "A coupling's neighbours are the number of such pairs that an atom of its first site has, on average.", "An element's sites are numbered as they come in the structure.", "The remaining notes are on the crystal's structure and ground state.", "In our tests on ten oxides and oxychlorides of divalent Cu, the gap in r²SCAN with a U missed measured ones by 0.4 eV on average, and was from 1.0 too narrow to 0.4 too wide.", "r²SCAN+U can choose the wrong magnetic order, or give one to a crystal that really has none.", "Where Cu is beyond divalent, the gap and the moments can be false: r²SCAN with a U gave both to LaCuO₃, whose films are paramagnetic metals (Wang et al., arXiv:2504.07369, 2025)."], "caution": "Some of these results are doubtful; see the notes after them.", "structure": {"cell": {"a": 3.84, "c": 7.758}, "sites": [["Ba", "1a", 0, 0, 0], ["Lu", "1a", 0, 0, 0.4648], ["Cu", "1b", 0.5, 0.5, 0.2573], ["Fe", "1b", 0.5, 0.5, 0.7056], ["O", "1b", 0.5, 0.5, 0.9445], ["O", "2c", 0.5, 0, 0.2823], ["O", "2c", 0.5, 0, 0.6366]], "relaxed_in": "r²SCAN+U (U = 3 eV on Cu and 2.5 eV on Fe)", "starting_structure": "a calculated one from the Materials Project"}, "values": {"neel_temperature_K": 421, "mean_field_temperature_K": 787, "curie_weiss_temperature_K": -803, "model_keeps_the_order": true, "magnon_bandwidth_meV": 452, "fastest_magnon_speed_km_per_s": 44, "slowest_magnon_speed_km_per_s": 16, "mean_spins_with_what_they_induce_μB": {"Cu": 0.65, "Fe": 4.73}, "chief_couplings": [{"pair": "Cu–Fe", "distance_Å": 3.48, "neighbours": 1, "spins": "opposed", "J_meV": 0.5}, {"pair": "Cu–Fe", "distance_Å": 4.28, "neighbours": 1, "spins": "parallel", "J_meV": 4.4}, {"pair": "Cu–Cu", "distance_Å": 3.84, "neighbours": 4, "spins": "opposed", "J_meV": -20.8}, {"pair": "Cu–Cu", "distance_Å": 5.43, "neighbours": 4, "spins": "parallel", "J_meV": 5.8}, {"pair": "Cu–Cu", "distance_Å": 7.68, "neighbours": 4, "spins": "parallel", "J_meV": -4.9}, {"pair": "Fe–Fe", "distance_Å": 3.84, "neighbours": 4, "spins": "opposed", "J_meV": -51.2}, {"pair": "Fe–Fe", "distance_Å": 5.43, "neighbours": 4, "spins": "parallel", "J_meV": -1.2}]}, "ground_state": {"method": "r²SCAN+U", "program": "dft", "energy_above_hull_meV_per_atom": 5, "magnetic_order": "antiferromagnetic"}, "notes_on_the_results": {"notes": ["In this calculation it is an insulator. The moment on O1 (0.27 μB) counts as induced, and not as a spin. Induced moments are by Hirshfeld's partitioning.", "All of one atom's couplings add up to: Cu +106, Fe +210 meV. In such a sum each counts as positive where it favours this order. The model fades them out between 7 and 14 Å, and each sum is of the faded ones, though the chief couplings are given whole. In the model, parallel spins lie 151 meV per spin above this order, with the structure held.", "In the model this order is stable against every small turn, so no spiral, canting or other order lies lower.", "In one direction its order has next to no stiffness, since its layers or chains are hardly coupled or since couplings cancel, and a lone layer or chain of such spins never quite orders. So the Monte Carlo's figure is only an estimate: the temperature at which the order spreads across the finite sample that was simulated, or across one of its layers. Whether and where the real crystal orders would depend on its anisotropy and on quantum fluctuations, which are left out.", "The response is on a k-mesh of 147 points, with a smearing of 0.05 eV.", "With the same couplings, quantum spins that all had one S would have mean-field and Curie–Weiss temperatures (S + 1)/S times as large as these classical ones. But the model's moments differ in size, and if the real spins do too, no such factor holds.", "For Cr, Mn, Fe and Ni, r²SCAN's couplings are usually too strong (judging by Alaei et al., arXiv:2504.15764). Classical spins order too low, which partly hides that in the temperature.", "On Cu, r²SCAN's magnons are probably too high, as Sr₂CuO₂Cl₂'s are by nearly half."]}, "run_times": {"this_property": ["r²SCAN single point (18 atoms, 75 k-points, spin-polarised, light settings): 49 s on 4 vCPUs (AMD EPYC).", "r²SCAN single point with exchange couplings (18 atoms, 147 k-points, spin-polarised): 6.4 min on 16 vCPUs (Intel Xeon).", "UppASD, classical Heisenberg Monte Carlo temperature scan with the model's ground state and spin waves (4 spins and 396 couplings per cell, supercells of some thousands of spins): 2.5 min on 2 vCPUs (AMD EPYC).", "Together these used 1.8 vCPU-hours."]}}